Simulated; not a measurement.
{"formula": "Ge7Si9", "space_group": "Pm", "property": "point defect", "of": {"defect": "Ge vacancy", "site": ["Ge", "1a", 0.6266, 0, 0.6267]}, "method": {"name": "HSE06 supercell at one k-point, with the atoms held where r²SCAN left them after a search in PBEsol, and corrected for its size, with a higher spin's energy counted from its closed shell's by a second code", "program": "VASP 6.6.1, with our DFT code for the band gap and the permittivities, our DFT code for the energy of a higher spin against its closed shell, and pydefect 0.10.1 for the correction", "known_error": "This sort of defect wasn't checked systematically, but donors' levels deeper than 0.1 eV were 0.3 eV from measured ones on average, and anion vacancies' 0.5 eV. None of those checks against measurement had a state whose energy was counted from its closed shell's by a second code, as one is here."}, "notes": ["Charges from +2 to −4 were calculated, in a supercell of 96 atoms whose images lie 11.1 Å apart. There, at one mean-value k-point, away from Γ, VASP relaxed 25 defect structures with PBEsol, and then, with r²SCAN, the best at each charge that the defect held. A relaxation stops, often at its first step in the second functional, once it is predicted to gain under 4 meV more in the first or 8 meV in the second, and that gain is counted. One that runs out of steps may have up to 50 meV left. The size correction (after Kumagai and Oba) uses a static permittivity of 13.1. Of three sites it is on the one that is lowest at a charge of 0, by 0.20 and 0.32 eV in PBEsol. Its other charges were started only there, and on another site its levels may differ. Of the 14 sites that Ge has, only three were calculated.", "VASP then ran HSE06 on six of the defect's structures and on the perfect cell, with the atoms held. Those are the states that were stable in r²SCAN or might become so, and the hybrid hasn't tested any other charge. The valence-band top is the perfect cell's highest level, moved by r²SCAN's step from its k-point to the true top, and the gap of 1.0 eV is HSE06's by our DFT code."], "caution": "Some of these results are doubtful; see the notes after them.", "structure": {"cell": {"a": 11.069, "b": 3.915, "c": 15.656, "beta": 90}, "sites": [["Ge", "1a", 0, 0, 0], ["Ge", "1a", 0.0033, 0, 0.4967], ["Ge", "1a", 0.0076, 0, 0.2487], ["Ge", "1a", 0.1261, 0, 0.6267], ["Ge", "1a", 0.1308, 0, 0.8733], ["Ge", "1a", 0.4998, 0, 0.4986], ["Ge", "1a", 0.6266, 0, 0.6267], ["Ge", "1a", 0.6306, 0, 0.3724], ["Ge", "1b", 0.253, 0.5, 0.1226], ["Ge", "1b", 0.2568, 0.5, 0.6262], ["Ge", "1b", 0.3813, 0.5, 0.2502], ["Ge", "1b", 0.3837, 0.5, 0.9964], ["Ge", "1b", 0.7574, 0.5, 0.625], ["Ge", "1b", 0.8768, 0.5, 0.2483], ["Si", "1a", 0.1286, 0, 0.1228], ["Si", "1a", 0.1329, 0, 0.3737], ["Si", "1a", 0.5038, 0, 0.7532], ["Si", "1a", 0.5066, 0, 0.2467], ["Si", "1a", 0.5094, 0, 0.9981], ["Si", "1a", 0.6292, 0, 0.123], ["Si", "1a", 0.6314, 0, 0.8745], ["Si", "1a", 1.0005, 0, 0.7511], ["Si", "1b", 0.2536, 0.5, 0.3751], ["Si", "1b", 0.2565, 0.5, 0.8725], ["Si", "1b", 0.3753, 0.5, 0.4983], ["Si", "1b", 0.3824, 0.5, 0.7516], ["Si", "1b", 0.751, 0.5, 0.1225], ["Si", "1b", 0.7534, 0.5, 0.874], ["Si", "1b", 0.7551, 0.5, 0.3749], ["Si", "1b", 0.8739, 0.5, 0.9989], ["Si", "1b", 0.8781, 0.5, 0.4972], ["Si", "1b", 0.8799, 0.5, 0.7521]], "relaxed_in": "r²SCAN", "starting_structure": "a calculated one from the Open Quantum Materials Database"}, "values": {"host_band_gap_eV": 0.99, "stable_charges": [0, -1, -2], "further_charges_may_be_stable": true, "transition_levels": [{"charges": "0/-1", "above_valence_band_eV": 0.51, "below_conduction_band_eV": 0.48}, {"charges": "-1/-2", "above_valence_band_eV": 0.77, "below_conduction_band_eV": 0.22}]}, "ground_state": {"method": "r²SCAN", "program": "our DFT code", "energy_above_hull_meV_per_atom": 9, "magnetic_order": "none"}, "notes_on_the_results": {"notes": ["A carrier is widely spread in the hybrid. In so small a cell its exchange with itself and the size correction then make its level too deep, so that isn't settled.", "A charge of +1 isn't counted, since its last carriers are probably the band's own, which only so small a cell holds near the defect.", "As the Fermi level rises through the gap, the defect's charge seems to go from +1 to 0, then −1, then −2. (+1/0) isn't settled, and came out 0.13 eV above the valence-band top and 0.86 eV below the conduction-band bottom. (0/−1) lies 0.51 eV above the valence-band top and 0.48 eV below the conduction-band bottom. (−1/−2) lies 0.77 eV above the valence-band top and 0.22 eV below the conduction-band bottom.", "At a charge of 0, with two unpaired electrons and 58% of the atoms' spin on one Si and two Ge, its nearest Si (at first 2.40 Å away) moves about 0.05 Å inwards, and its 3 nearest Ge (at first 2.44 Å away) move about 0.25 Å inwards. At a charge of −1, with one unpaired electron and 39% of the atoms' spin on one Si, its nearest Si (at first 2.40 Å away) moves about 0.15 Å inwards, and its 3 nearest Ge (at first 2.44 Å away) move about 0.35 Å inwards. At a charge of +1, with one unpaired electron and 43% of the atoms' spin on one Si, its nearest Si (at first 2.40 Å away) moves by under 0.05 Å on average, and its 3 nearest Ge (at first 2.44 Å away) move about 0.2 Å inwards. At a charge of −2, with two unpaired electrons and 36% of the atoms' spin on one Si and one Ge, its nearest Si (at first 2.40 Å away) moves about 0.1 Å inwards, and its 3 nearest Ge (at first 2.44 Å away) move about 0.4 Å inwards.", "Where a closed shell's last filled and first empty orbitals lay close in energy and were at least partly localised, our DFT code relaxed it in r²SCAN both without spin and as a triplet. For the charge of −2, where they lay 0.33 eV apart, the triplet was then relaxed in VASP too, and there it lies no higher or lower than the closed shell. So the spin at −2 is unsure in r²SCAN. Our DFT code then ran HSE06 on both spins, each held at its own structure in r²SCAN. The higher spin's energy is VASP's for the closed shell plus our DFT code's difference, and its atoms' spins are our DFT code's, by Hirshfeld's partition. In HSE06 the triplet at −2 is 0.03 eV lower than the closed shell, and takes its place. That is too near for HSE06 to settle the spin. No state with opposed spins and no net moment was sought.", "At a charge of +1 and 0 a carrier has a wide orbital, which in so small a cell gains up to 0.06 eV too much by exchange with itself, so it may be bound that much less.", "That near the conduction-band bottom, and at so high a charge, (−1/−2) may not lie in the gap at all, given the error of the correction for the cell's size.", "Each charge's spin was chosen at a k-point that splits degenerate levels, and in PBEsol unless another came close there or a triplet was run as above, so a higher one may be the true one.", "In r²SCAN another spin lay about as low at a charge of −1. The hybrid wasn't run with that spin, so such a charge may be more stable than it seems here.", "The remaining notes are on the crystal's structure and ground state.", "At its size, the gap in r²SCAN is typically 20 to 40% too narrow, by our tests, and can be under half the real one."]}, "run_times": {"this_property": ["Our DFT code, r²SCAN single point (32 atoms, 12 k-points): 28 s on 4 vCPUs (Intel Xeon).", "Our DFT code, HSE06 single point with band energies (32 atoms, 18 k-points, bands at 5 k-points): 6.2 min on 32 vCPUs (Intel Xeon).", "Our DFT code, r²SCAN single point with band energies (32 atoms, 36 k-points, bands at 4 k-points): 14 s on 16 vCPUs (Intel Xeon).", "Our DFT code, r²SCAN DFPT Γ-point phonons, permittivity and Born charges with their ground state (32 atoms, 36 k-points, 144-point k-mesh for the field's response in a reduced basis): 2.4 h on 16 vCPUs (Intel Xeon).", "Our DFT code, r²SCAN DFPT permittivity and Born charges with their ground state (32 atoms, 162 k-points, 384-point k-mesh for the density and further k-points of its own for the field's response): 10 min on 32 vCPUs (Intel Xeon).", "pydefect, finite-size charge corrections, 34 runs: 2 to 4 s each on 4 vCPUs, summing to 80 s.", "Our DFT code, r²SCAN relaxation of a supercell's atoms, to compare its spins, 2 runs (95 atoms, 1 k-point): 4.3 min (3 steps) and 21 min (spin-polarised, 6 steps) on 4 vCPUs (Intel Xeon).", "Our DFT code, HSE06 single point of a supercell, to compare its spins, 2 runs (95 atoms, 1 k-point): 5.9 min and 15 min (spin-polarised) on 4 vCPUs (Intel Xeon).", "Its runs, timed or not, include those on the perfect crystal, and the semilocal search for the defect's structures."]}}